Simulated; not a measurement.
{"formula": "KH3Se2O8", "space_group": "P2_1/c", "property": "point defect", "of": {"defect": "Pr on K's site"}, "method": {"name": "HSE06 supercell at one k-point, with the atoms held where r²SCAN left them after a search in PBEsol, and corrected for its size, with the 4f electrons of Pr held in the core, as many as Pr³⁺ has", "program": "VASP 6.6.1, with our DFT code for the band gap and the permittivities, and pydefect 0.10.1 for the correction", "known_error": "This sort of defect wasn't checked systematically, but donors' levels deeper than 0.1 eV were 0.3 eV from measured ones on average, and anion vacancies' 0.5 eV; any level at which the 4f shell of Pr gains or loses an electron is missing, and so is any charge that needs one."}, "notes": ["Charges from +2 to 0 were calculated, in a supercell of 112 atoms whose images lie 9.4 Å apart. There, at one mean-value k-point, away from Γ, VASP relaxed twelve defect structures with PBEsol, and then, with r²SCAN, the best at each charge that the defect held. A relaxation stops, often at its first step in the second functional, once it is predicted to gain under 4 meV more in the first or 8 meV in the second, and that gain is counted. One that runs out of steps may have up to 50 meV left. The size correction (after Kumagai and Oba) uses a static permittivity of 4.6 to 5.8 by axis.", "Only the nearest neighbours are listed, so longer bonds may be left out.", "The remaining notes are on the crystal's structure and ground state.", "The gap in r²SCAN is typically 20 to 30% too narrow, by our tests."], "caution": "Some of these results are doubtful; see the notes after them.", "structure": {"cell": {"a": 7.87, "b": 11.998, "c": 8.688, "beta": 111.07}, "sites": [["K", "4e", 0.1343, 0.2473, 0.0471], ["H", "4e", 0.2288, 0.5744, 0.4996], ["H", "4e", 0.2602, 0.6254, 0.8465], ["H", "4e", 0.3504, 0.571, 0.2029], ["Se", "4e", 0.0564, 0.4996, 0.2549], ["Se", "4e", 0.4315, 0.7163, 0.0763], ["O", "4e", 0.0485, 0.62, 0.7645], ["O", "4e", 0.0697, 0.1095, 0.278], ["O", "4e", 0.192, 0.0041, 0.649], ["O", "4e", 0.1933, 0.4964, 0.4625], ["O", "4e", 0.2497, 0.7098, 0.5442], ["O", "4e", 0.3782, 0.2206, 0.8802], ["O", "4e", 0.3975, 0.6345, 0.9066], ["O", "4e", 0.46, 0.626, 0.2347]], "relaxed_in": "r²SCAN", "starting_structure": "a measured one from the Crystallography Open Database"}, "values": {"host_band_gap_eV": 5.83, "stable_charges": [2, 0], "further_charges_may_be_stable": true, "transition_levels": [{"charges": "+2/0", "above_valence_band_eV": 2.87, "below_conduction_band_eV": 2.96}]}, "ground_state": {"method": "r²SCAN", "program": "our DFT code", "energy_above_hull_meV_per_atom": 2, "magnetic_order": "none"}, "notes_on_the_results": {"notes": ["VASP then ran HSE06 on three of the defect's structures and on the perfect cell, with the atoms held. Those are the states that were stable in r²SCAN or might become so, and the hybrid hasn't tested any other charge. The valence-band top is the perfect cell's highest level, moved by r²SCAN's step from its k-point to the true top, and the gap of 5.8 eV is HSE06's by our DFT code.", "As the Fermi level rises through the gap, the defect's charge goes from +2 to 0. (+2/0) lies 2.87 eV above the valence-band top and 2.96 eV below the conduction-band bottom. It takes more than one electron at once (negative U), and there the charge +1 lies 0.67 eV higher. No negative state was found to be stable in the gap.", "Counting from the valence-band top, the study from r²SCAN's energies, in the same gap, has (+2/0) at 2.72 eV.", "At a charge of +2, it has 9 O at 2.42 to 3.20 Å, where K had 9 O at 2.78 to 3.10 Å. At a charge of 0, it has 9 O at 2.22 to 3.26 Å, where K had 9 O at 2.78 to 3.10 Å, and lies 0.3 Å off the site, and one O atom has moved 1.2 Å off its site.", "At a charge of 0, HSE06 leaves a force of 0.7 eV/Å, net of any in the perfect cell, on an atom, so that state might gain up to some tenths of an eV by relaxing.", "The 4f electrons of Pr are held in the core, so any band edge, level or trapping that they would bring is left out. No run was made at a negative charge, since the search stops where PBEsol shows no level of the defect's own for more electrons, so such a state isn't ruled out.", "HSE06 often makes so wide a gap too narrow, by a few tenths of an eV or, in the widest, by over 2 eV, so levels may lie further from one edge or both than is given, and one just inside the true gap may be missed."]}, "run_times": {"this_property": ["Our DFT code, r²SCAN single point (56 atoms, 12 k-points): 16 s on 16 vCPUs (Intel Xeon).", "Our DFT code, HSE06 single point with band energies (56 atoms, 8 k-points, bands at 1 k-point): 4.1 min on 32 vCPUs (Intel Xeon).", "Our DFT code, r²SCAN single point with band energies (56 atoms, 24 k-points, bands at 4 k-points): 23 s on 16 vCPUs (Intel Xeon).", "Our DFT code, r²SCAN DFPT Γ-point phonons, permittivity and Born charges with their ground state (56 atoms, 12 k-points, further k-points of its own for the field's response): 4.4 min on 16 vCPUs (Intel Xeon).", "pydefect, finite-size charge corrections, 12 runs: 2 to 4 s each on 4 vCPUs, summing to 32 s.", "Its runs, timed or not, include those on the perfect crystal, and the semilocal search for the defect's structures."]}}